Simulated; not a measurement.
{"formula": "Cu2ZnSnTe3Se", "space_group": "Cm", "property": "optical response and colour of a metal", "method": {"name": "r²SCAN+rVV10", "program": "dft", "known_error": "In our tests on 21 metals, its reflectance near 633 nm missed the measured one by 4 percentage points in the median, but by 19 to 28 in copper, TiN and AuAl₂, and in an earlier test by 38 in VN."}, "notes": ["The spectrum is that of independent particles, without local fields or spin–orbit coupling. The free electrons' damping isn't calculated, but taken as 0.1 eV. The transitions between bands are smeared by 0.1 eV, and their lifetimes, which would smooth peaks and dips, are left out.", "A reflectance is a flat surface's at normal incidence, and the colour is that of its mirror reflection in daylight. They and ε are means over polarisations. The film is free-standing and has that mean ε, and the sunlight is AM1.5G. The sphere is far smaller than the wavelength, and a value for a range is a mean over photon energy. The dip is the lowest clear local minimum from 390 to 750 nm, and its place is only rough.", "r²SCAN+rVV10 puts the filled d bands of Cu too high, so any transitions from them begin too low, in a true metal by some tenths of an eV.", "The remaining notes are on the crystal's structure and ground state.", "r²SCAN+rVV10 puts Cu's and Ag's filled d levels too high, so such a compound's gap is typically 0.6 to 1.1 eV too narrow, and can close."], "caution": "Some of these results are doubtful; see the notes after them.", "values": {"unscreened_plasma_energy_of_free_electrons_eV": null, "polarisation_of_plasmon_and_onset": "none, as they are those of the mean ε", "lowest_plasmon_eV": null, "interband_onset_eV": null, "reflectance_percent": {"450 nm": 32, "550 nm": 31, "633 nm": 28, "650 nm": 28}, "permittivity_at_633_nm": {"ε1": 9.0, "ε2": 4.1}, "dip_in_reflectance": {"wavelength_nm": 660, "reflectance_percent": 28}, "interband_ε2": {"0.5 eV": 3.8, "0.75 eV": 4.8, "1 eV": 7.5, "1.25 eV": 8.3, "1.5 eV": 6.5, "2 eV": 4.0, "3 eV": 6.3, "5 eV": 9.2}, "colour_CIELAB": {"L*": 62, "a*": -3, "b*": -2, "C*": 4}, "sunlight_absorbed_by_an_opaque_piece_percent": 68, "daylight_through_a_10_nm_film_percent": 53, "width_of_hyperbolic_range_eV": 0.0, "absorption_of_a_small_sphere_in_water_um2_per_um3": {"400 to 700 nm": 7.5, "700 to 1350 nm": 4.4}, "mean_interband_ε2_from_800_to_2500_nm": 6.4}, "structure": {"cell": {"a": 8.444, "b": 8.486, "c": 7.312, "beta": 125.16}, "sites": [["Cu", "4b", 0, 0.2371, 0], ["Zn", "2a", 0.48, 0, 0.4782], ["Sn", "2a", 0.0043, 0, 0.483], ["Te", "2a", 0.5993, 0, 0.2122], ["Te", "4b", 0.1306, 0.2619, 0.7618], ["Se", "2a", 0.1218, 0, 0.2209]], "relaxed_in": "r²SCAN+rVV10", "starting_structure": "a calculated one from the Open Quantum Materials Database"}, "ground_state": {"method": "r²SCAN+rVV10", "program": "dft", "energy_above_hull_meV_per_atom": 42, "magnetic_order": "none"}, "notes_on_the_results": {"notes": ["In this method it is a semimetal, whose few free carriers depend on how the Fermi level is smeared. Their plasma energy comes out about 0.4 eV, which is too rough to count as a value, and the plasmon gets none either.", "Up to 8 eV, the mean ε₂ of the transitions between bands has local peaks of 8.3 at 1.2 eV and 12 at 3.9 eV. It is already over 1 at 0.3 eV, the lowest energy that is looked at, so no onset is given.", "Between 0.5 and 5 eV, a small sphere of it in water absorbs with its most prominent peak at 1.76 eV, where its cross-section for each volume is 5.7 μm² per μm³ and ε is 7.4 + 7.0i for the polarisation that absorbs most. By 5 eV that cross-section has risen further, to 45. The sphere's plasmon needs ε₁ near −3.5 and a small ε₂.", "From 5.62 eV to 5.92 eV, ε₁ is negative for one polarisation and positive for another, and that is the widest of several such stretches. But to count as hyperbolic it has to be larger in size than ε₂ in both, and no such range is 0.05 eV wide. Within that stretch it comes nearest at 5.83 eV, where ε is −0.75 + 9.0i at 3° from a and 0.78 + 9.6i nearly perpendicular to the ab plane."]}, "run_times": {"this_property": ["r²SCAN+rVV10 single point with independent-particle optics (8 atoms, 288 k-points, 59 empty bands): 19 min on 16 vCPUs (Intel Xeon)."]}}